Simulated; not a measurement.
{"subject": "A step of wet etching: the B–O bond of B(OH)₂–OSi(OH)₃, attacked in water by water, helped by ethylenediamine, with 3 further water molecules", "context": "The cluster is a free molecule that stands for one site of borosilicate glass, with no lattice to hold it. The etchant is met in amine etchants and strippers. Clusters and etchants are crossed systematically, so this needn't be a workable etch, and one step's rate isn't a film's etch rate.", "cluster_smiles": "O[Si](O)(O)[O:2][B:1](O)O", "etchant_smiles": "[OH2:3].NCCN", "numbered_atoms": "1 is the centre, 2 leaves it, and 3 or an atom like it attacks. Protons on N, O, S and halogens are free to move, so the names are of the starting forms.", "total_charge": 0, "method": {"search": "A learned potential (OrbMol-v2), with a correction for the solvent that we fitted to DFT, searched at random for the complexes, intermediates and saddles, with protons passing directly or by way of the other molecules. It kept only paths on which the named etchant breaks the named bond, though a water may bind the centre too, and which leave the cluster's other bonds whole. So an attack by another of the molecules, on another bond or on a capping group may be faster. Most of that search ran on a quicker network that we taught to copy the potential, which then refined the lowest. All structures are closed shells, so no path by way of radicals, or of the solid's own electrons and holes, was searched.", "structures_and_vibrations": "B3LYP-D4 in PySCF, in a C-PCM continuum of water with SMD's radii (but at least 2 Å for metals), then converged the lowest candidates, followed each saddle downhill to both its ends by relaxations in short steps, and gave the vibrations, by differences of its forces. Its basis is def2-SVP on H to F, and def2-TZVP on heavier atoms without the main groups' f functions, with diffuse functions on N, chalcogens and halogens. Every structure, vibration and energy here is from DFT or beyond. ", "energies": "Final energies are single points by PySCF, in the def2-TZVPD basis with density fitting, in SMD's continuum of water at 25 °C, with SMD18's radii for Br and I and at least 2 Å for each metal. Elements past Kr have def2's scalar-relativistic core potentials, and there is no other relativity, no spin–orbit coupling and no counterpoise correction. The second continuum is C-PCM, with 1.2 times the van der Waals radii (1.32 Å for H, and at least 2.4 Å for metals) and no surface tensions. The values in a vacuum are on the same structures. There most ions with two or more negative charges don't bind their last electrons, which only the basis holds in. CCSD(T) is a composite estimate of its basis limit in a vacuum, with ωB97M-V's solvation energy added: Hartree–Fock in quadruple zeta, MP2's correlation extrapolated from triple and quadruple zeta (both by PySCF), and Psi4's DLPNO-CCSD(T) less its local MP2 in triple zeta, with its normal cut-offs, but for a tight one on pairs and looser ones on triples. The bases are jun-cc-pV(n+d)Z for H, B to F and Al to Cl, cc-pwCVnZ for the d block, and aug-cc-pwCVnZ less its highest diffuse shell for the heavier p block, with core potentials from Cu on. The d block's outer cores and the heavier p block's d shells are correlated, and other cores are frozen. On 14 small reactions of ours, the local approximation was 0.014 eV (0.6% of their mean size) from canonical CCSD(T) on average, and at most 0.04 eV (3%), and bound every complex a little too weakly.", "charges_and_bond_orders": "Charges, Wiberg's bond orders (both in intrinsic atomic orbitals) and frontier levels are ωB97M-V's in SMD. Atoms are numbered by their lines in that point's own structure, and angles are in degrees.", "free_energies": "A free energy adds to each method's energy the zero-point and thermal terms of a rigid rotor and harmonic oscillator, with Grimme's free-rotor entropy for soft modes, at 1 mol/L. Each state is the lowest arrangement that was found for it, with no symmetry number or entropy of conformers, so values are for one bond. Changes of conformer and of hydrogen bonds, the moves of protons away from an intermediate's centre or within the reactants' and products' complexes, and a metal's uptake of water are all taken to be fast.", "barriers_and_rates": "The barrier is the largest rise in free energy along the path, from the separate reactants, their complex, or any intermediate that is reached before that rise's top. B3LYP-D4, with estimated thermal terms, judges which minima off the path are so reached. But where such a minimum seemed deep enough to raise the barrier, and its way in lay within about 30 kJ/mol of that top, ωB97M-V at 25 °C settles it for all methods. Every method's barrier is along the path that is lowest by ωB97M-V, which needn't be its own lowest. Rates are Eyring's, with no tunnelling or recrossing. The continuum is that of pure water at 25 °C at every temperature, which is a rough stand-in for a hot or concentrated bath, and its own entropy is counted in the energy. Bringing molecules together costs a gas's entropy here, so a barrier from the separate reactants probably grows too fast with temperature, by roughly 15 kJ/mol in 100 K, and these rates give no reliable activation energy."}, "known_errors": "These calculations missed their check against measurements, in every method. On 31 measured rates of molecules in water, ωB97M-V's barriers are 13 kJ/mol (17%) off on average, which is over a hundredfold in rate. It orders 49 of 53 clearly different pairs of molecules' rates rightly, but its differences are about as far off as the measured ones are large. Against 19 etch rates of Si, Ge and their compounds, each taken as one site's barrier, it's 27 kJ/mol (30%) off, and orders only 16 of 21 clear pairs rightly, so it doesn't predict selectivities. Its 22 activation energies are 30 kJ/mol (51%) too low on average. No molecule tested an oxidation, fluoride's attack on Si, or any bond of Si or Ge but Si–O, and nothing tested HfO₂, ZrO₂, a low-k film or any III–V compound but AlN. For four reactions of fluoroborates, ωB97M-V's barriers are 16 kJ/mol (17%) off on average. Water's own path also runs in such a bath, so a barrier above water's doesn't mean that this etchant slows the step. In our own tests, three new searches in place of the one, with an earlier and less thorough way of following them up, moved 102 barriers by 4 kJ/mol (6%) on average, 13 of them by over 10, and by at most 26. Converging and vibrating the structures again in a triple-zeta basis on every atom moved 21 smaller cases' barriers by 1.2 kJ/mol (1.4%) on average, and by at most 4. The forces leave out the grid's response. Adding it, on a finer grid, moved 34 structures' free energies by 0.3 kJ/mol on average (0.4% of a typical barrier), and by at most 3.", "separate_reactants": {"about": "The zero of every level is the cluster alone at 1 mol/L, and the etchant together with its waters at 1 mol/L, each in the continuum.", "cluster": {"centre": "B2", "centre's_charge": 0.99, "centre's_neighbours": [{"atoms": "B2–O4", "group": "O(Si), which leaves", "length_ang": 1.375, "bond_order": 0.94, "charge": -0.89, "hydrogen_bonds_accepted": 0}, {"atoms": "B2–O1", "group": "OH", "length_ang": 1.367, "bond_order": 1.01, "charge": -0.75, "hydrogen_bonds_accepted": 0, "angle_from_the_leaving_atom": 121}, {"atoms": "B2–O3", "group": "OH", "length_ang": 1.369, "bond_order": 1.0, "charge": -0.75, "hydrogen_bonds_accepted": 0, "angle_from_the_leaving_atom": 119}], "highest_filled_eV": -11.565, "lowest_empty_eV": 0.49}, "etchant_with_its_waters": {"molecules": "C₂H₈N₂ + 4 H₂O", "highest_filled_eV": -9.673}}, "mechanism": "associative: the centre takes a new group, and the bond breaks afterwards", "lowest_path_found": [{"point": "the reactants' complex", "molecules": "BSiH₄O₆⁻ + C₂H₉N₂⁺ + 4 H₂O", "free_energy_at_25_C_kJ_per_mol": {"ωB97M-V": -0.2, "PBE0-D3(BJ)": -11.5, "r²SCAN-D4": -14.9, "LC-ωPBE-D3(BJ)": -4.5, "ωB97M-V in C-PCM": 2.0}, "energy_without_thermal_terms_by_ωB97M-V_kJ_per_mol": -75.1, "centre": "B6", "centre's_charge": 0.95, "centre's_neighbours": [{"atoms": "B6–O5", "group": "O(Si), which leaves", "length_ang": 1.371, "bond_order": 0.96, "charge": -0.88, "hydrogen_bonds_accepted": 0}, {"atoms": "B6–O7", "group": "OH", "length_ang": 1.379, "bond_order": 0.99, "charge": -0.75, "hydrogen_bonds_accepted": 0, "angle_from_the_leaving_atom": 120}, {"atoms": "B6–O8", "group": "OH", "length_ang": 1.364, "bond_order": 1.03, "charge": -0.77, "hydrogen_bonds_accepted": 0, "angle_from_the_leaving_atom": 124}]}, {"point": "saddle 1", "what": "Between the two ends of its descents, B6–O9 forms.", "unstable_mode_per_cm": "235i", "that_mode_mostly_changes": ["B6–O9"], "free_energy_at_25_C_kJ_per_mol": {"ωB97M-V": 34.9, "PBE0-D3(BJ)": 27.6, "r²SCAN-D4": 22.0, "LC-ωPBE-D3(BJ)": 34.0, "ωB97M-V in C-PCM": 36.3}, "energy_without_thermal_terms_by_ωB97M-V_kJ_per_mol": -43.8, "centre": "B6", "centre's_charge": 0.91, "centre's_neighbours": [{"atoms": "B6–O5", "group": "O(Si), which leaves", "length_ang": 1.396, "bond_order": 0.9, "charge": -0.89, "hydrogen_bonds_accepted": 0}, {"atoms": "B6–O7", "group": "OH", "length_ang": 1.41, "bond_order": 0.9, "charge": -0.79, "hydrogen_bonds_accepted": 0, "angle_from_the_leaving_atom": 114}, {"atoms": "B6–O8", "group": "OH", "length_ang": 1.401, "bond_order": 0.93, "charge": -0.81, "hydrogen_bonds_accepted": 0, "angle_from_the_leaving_atom": 121}, {"atoms": "B6–O9", "group": "OH₂", "length_ang": 1.962, "bond_order": 0.3, "charge": -0.71, "hydrogen_bonds_accepted": 0, "angle_from_the_leaving_atom": 103}]}, {"point": "intermediate 1", "what": "an adduct", "molecules": "BSiH₆O₇⁻ + C₂H₉N₂⁺ + 3 H₂O", "free_energy_at_25_C_kJ_per_mol": {"ωB97M-V": 32.8, "PBE0-D3(BJ)": 22.1, "r²SCAN-D4": 16.7, "LC-ωPBE-D3(BJ)": 26.9, "ωB97M-V in C-PCM": 36.8}, "energy_without_thermal_terms_by_ωB97M-V_kJ_per_mol": -50.8, "centre": "B6", "centre's_charge": 0.89, "centre's_neighbours": [{"atoms": "B6–O5", "group": "O(Si), which leaves", "length_ang": 1.429, "bond_order": 0.84, "charge": -0.9, "hydrogen_bonds_accepted": 0}, {"atoms": "B6–O7", "group": "OH", "length_ang": 1.444, "bond_order": 0.85, "charge": -0.81, "hydrogen_bonds_accepted": 0, "angle_from_the_leaving_atom": 114}, {"atoms": "B6–O8", "group": "OH", "length_ang": 1.449, "bond_order": 0.82, "charge": -0.77, "hydrogen_bonds_accepted": 1, "angle_from_the_leaving_atom": 111}, {"atoms": "B6–O9", "group": "OH₂", "length_ang": 1.618, "bond_order": 0.53, "charge": -0.64, "hydrogen_bonds_accepted": 0, "angle_from_the_leaving_atom": 109}]}, {"point": "saddle 2", "what": "Between the two ends of its descents, H22 moves from O9 to O15 and H35 moves from O15 to O1.", "unstable_mode_per_cm": "1098i", "that_mode_mostly_changes": ["O15–H22", "O1–H35", "O9–H22", "O15–H35"], "free_energy_at_25_C_kJ_per_mol": {"ωB97M-V": 30.6, "PBE0-D3(BJ)": 14.4, "r²SCAN-D4": 5.6, "LC-ωPBE-D3(BJ)": 19.9, "ωB97M-V in C-PCM": 34.0}, "energy_without_thermal_terms_by_ωB97M-V_kJ_per_mol": -38.6, "note": "By ωB97M-V, with the thermal terms, it lies under a neighbouring minimum, and so is no barrier from that side.", "centre": "B6", "centre's_charge": 0.89, "centre's_neighbours": [{"atoms": "B6–O5", "group": "O(Si), which leaves", "length_ang": 1.453, "bond_order": 0.8, "charge": -0.91, "hydrogen_bonds_accepted": 0}, {"atoms": "B6–O7", "group": "OH", "length_ang": 1.456, "bond_order": 0.82, "charge": -0.82, "hydrogen_bonds_accepted": 0, "angle_from_the_leaving_atom": 112}, {"atoms": "B6–O8", "group": "OH", "length_ang": 1.462, "bond_order": 0.8, "charge": -0.77, "hydrogen_bonds_accepted": 1, "angle_from_the_leaving_atom": 109}, {"atoms": "B6–O9", "group": "OH₂", "length_ang": 1.549, "bond_order": 0.62, "charge": -0.7, "hydrogen_bonds_accepted": 0, "angle_from_the_leaving_atom": 110}], "other_changing_bonds": [{"atoms": "O1–H35", "length_ang": 1.246, "bond_order": 0.39}, {"atoms": "O9–H22", "length_ang": 1.175, "bond_order": 0.45}, {"atoms": "O15–H22", "length_ang": 1.247, "bond_order": 0.39}, {"atoms": "O15–H35", "length_ang": 1.175, "bond_order": 0.46}]}, {"point": "intermediate 2", "what": "an adduct", "molecules": "BSiH₆O₇⁻ + C₂H₉N₂⁺ + 3 H₂O", "free_energy_at_25_C_kJ_per_mol": {"ωB97M-V": -16.3, "PBE0-D3(BJ)": -19.2, "r²SCAN-D4": -22.8, "LC-ωPBE-D3(BJ)": -19.5, "ωB97M-V in C-PCM": -17.8}, "energy_without_thermal_terms_by_ωB97M-V_kJ_per_mol": -95.8, "centre": "B6", "centre's_charge": 0.86, "centre's_neighbours": [{"atoms": "B6–O5", "group": "O(Si), which leaves", "length_ang": 1.487, "bond_order": 0.73, "charge": -0.91, "hydrogen_bonds_accepted": 1}, {"atoms": "B6–O7", "group": "OH", "length_ang": 1.472, "bond_order": 0.78, "charge": -0.77, "hydrogen_bonds_accepted": 1, "angle_from_the_leaving_atom": 106}, {"atoms": "B6–O8", "group": "OH", "length_ang": 1.482, "bond_order": 0.77, "charge": -0.77, "hydrogen_bonds_accepted": 1, "angle_from_the_leaving_atom": 112}, {"atoms": "B6–O16", "group": "OH", "length_ang": 1.47, "bond_order": 0.78, "charge": -0.77, "hydrogen_bonds_accepted": 1, "angle_from_the_leaving_atom": 110}]}, {"point": "saddle 3", "what": "Between the two ends of its descents, B6–O5 breaks.", "unstable_mode_per_cm": "175i", "that_mode_mostly_changes": ["O5–B6"], "free_energy_at_25_C_kJ_per_mol": {"ωB97M-V": 28.6, "PBE0-D3(BJ)": 25.9, "r²SCAN-D4": 19.1, "LC-ωPBE-D3(BJ)": 29.2, "ωB97M-V in C-PCM": 32.2}, "energy_without_thermal_terms_by_ωB97M-V_kJ_per_mol": -50.5, "centre": "B6", "centre's_charge": 0.93, "centre's_neighbours": [{"atoms": "B6–O5", "group": "O(Si), which leaves", "length_ang": 2.132, "bond_order": 0.23, "charge": -1.01, "hydrogen_bonds_accepted": 2}, {"atoms": "B6–O7", "group": "OH", "length_ang": 1.392, "bond_order": 0.94, "charge": -0.76, "hydrogen_bonds_accepted": 0, "angle_from_the_leaving_atom": 100}, {"atoms": "B6–O8", "group": "OH", "length_ang": 1.39, "bond_order": 0.94, "charge": -0.77, "hydrogen_bonds_accepted": 0, "angle_from_the_leaving_atom": 97}, {"atoms": "B6–O9", "group": "OH", "length_ang": 1.401, "bond_order": 0.91, "charge": -0.75, "hydrogen_bonds_accepted": 1, "angle_from_the_leaving_atom": 99}]}, {"point": "the products' complex", "molecules": "SiH₃O₄⁻ + BH₃O₃ + C₂H₉N₂⁺ + 3 H₂O", "free_energy_at_25_C_kJ_per_mol": {"ωB97M-V": -4.9, "PBE0-D3(BJ)": -15.4, "r²SCAN-D4": -18.9, "LC-ωPBE-D3(BJ)": -7.9, "ωB97M-V in C-PCM": -2.3}, "energy_without_thermal_terms_by_ωB97M-V_kJ_per_mol": -83.1, "centre": "B6", "centre's_charge": 0.95, "centre's_neighbours": [{"atoms": "B6–O5", "group": "O(Si), which leaves", "length_ang": 3.485, "bond_order": 0, "charge": -1.05, "hydrogen_bonds_accepted": 3}, {"atoms": "B6–O7", "group": "OH", "length_ang": 1.384, "bond_order": 0.97, "charge": -0.76, "hydrogen_bonds_accepted": 0}, {"atoms": "B6–O8", "group": "OH", "length_ang": 1.362, "bond_order": 1.04, "charge": -0.8, "hydrogen_bonds_accepted": 0}, {"atoms": "B6–O9", "group": "OH", "length_ang": 1.373, "bond_order": 1.0, "charge": -0.77, "hydrogen_bonds_accepted": 0}]}], "barrier": {"at_25_C_kJ_per_mol": {"ωB97M-V": 44.9, "PBE0-D3(BJ)": 45.1, "r²SCAN-D4": 41.9, "LC-ωPBE-D3(BJ)": 48.7, "ωB97M-V in C-PCM": 50.1}, "range_over_the_methods_kJ_per_mol": 8.2, "that_range_as_percent_of_ωB97M-V's_barrier": 18, "by_ωB97M-V_it_runs": "from intermediate 2 to saddle 3", "its_parts_by_ωB97M-V_kJ_per_mol": {"energy_in_a_vacuum": 53.8, "the_continuum": -8.5, "zero_point_energy": -1.2, "thermal_enthalpy": -1.0, "minus_T_times_entropy": 1.7}, "the_same_rise_by_the_structures'_B3LYP-D4_kJ_per_mol": 41.8}, "rates": [{"celsius": 25, "barrier_by_ωB97M-V_kJ_per_mol": 44.9, "log10_of_the_rate_per_second_with_1_mol_per_L_of_etchant": {"ωB97M-V": 4.9, "PBE0-D3(BJ)": 4.9, "r²SCAN-D4": 5.4, "LC-ωPBE-D3(BJ)": 4.3, "ωB97M-V in C-PCM": 4.0}}, {"celsius": 80, "barrier_by_ωB97M-V_kJ_per_mol": 47.2, "log10_of_the_rate_per_second_with_1_mol_per_L_of_etchant": {"ωB97M-V": 5.9, "PBE0-D3(BJ)": 6.2, "r²SCAN-D4": 6.6, "LC-ωPBE-D3(BJ)": 5.6, "ωB97M-V in C-PCM": 5.4}}], "net_reaction": {"about": "That bond's reaction with the neutral reagent, between separate molecules in the continuum with no explicit water, each at 1 mol/L but for water, which is pure. Against eight measured equilibria, ωB97M-V's net reactions are 28 kJ/mol (109%) too favourable for the four in which HF replaces a borate's OH, and 6 (47%) off on average for the rest.", "smiles": "O + OB(O)O[Si](O)(O)O >> OB(O)O + O[Si](O)(O)O", "free_energy_at_25_C_kJ_per_mol": {"ωB97M-V": -10.5, "PBE0-D3(BJ)": -11.5, "r²SCAN-D4": -11.2, "LC-ωPBE-D3(BJ)": -10.7, "CCSD(T)": -9.6, "ωB97M-V in C-PCM": -9.5}, "energy_without_thermal_terms_by_ωB97M-V_kJ_per_mol": 4.2}, "other_saddles_or_held_points": {"about": "These are the structures' own B3LYP-D4 energies, with no thermal terms, above the reactants' complex. None is on the paths above.", "list": [{"between": ["the reactants' complex", "intermediate 2"], "is_a_saddle": true, "energy_kJ_per_mol": 54.1, "changing_bonds_ang": ["B–O 1.96", "N–H 1.57", "O–H 1.05"]}]}, "starts_in_the_search": 10642, "series": ["B–OSi(OH)₃, with OH or F on the centre, in which what changes is the number of F groups on the centre", "B(OH)₂ bound to a bridge, in which what changes is the group that leaves", "B(OH)₂–OSi(OH)₃ with each etchant"], "structures_ang": {"the separate cluster": ["O 2.422 1.452 0.560", "B 1.533 0.458 0.258", "O 1.956 -0.838 0.142", "O 0.203 0.745 0.060", "Si -1.135 -0.137 -0.262", "O -1.400 -1.011 1.094", "O -0.992 -1.056 -1.603", "O -2.360 0.864 -0.652", "H 2.009 2.328 0.617", "H 2.907 -0.954 0.293", "H -2.158 -1.614 1.121", "H -0.351 -1.783 -1.606", "H -2.633 1.546 -0.021"], "the reactants' complex": ["O 2.161 -1.806 1.226", "Si 0.975 -1.318 0.194", "O -0.516 -1.475 0.892", "O 1.162 0.176 -0.347", "O 1.023 -2.471 -0.980", "B 0.490 -2.797 -2.201", "O -0.077 -4.040 -2.390", "O 0.497 -1.974 -3.288", "O 2.582 0.083 3.172", "N -1.242 1.261 -0.957", "C -1.790 2.224 0.039", "C -2.329 1.556 1.294", "N -1.305 0.809 2.039", "O 1.694 0.406 -2.889", "O 1.806 2.026 1.420", "O -2.569 -1.337 -0.959", "H 2.369 -1.177 1.961", "H -0.828 -0.612 1.351", "H -2.378 -1.898 -1.726", "H -0.070 -4.573 -1.582", "H 0.956 -1.102 -3.156", "H 2.373 0.875 2.613", "H 3.512 0.186 3.425", "H -1.118 1.716 -1.867", "H -1.870 0.443 -1.099", "H -0.986 2.933 0.283", "H -2.604 2.781 -0.444", "H -2.783 2.358 1.902", "H -3.139 0.859 1.023", "H -0.503 1.410 2.245", "H -1.686 0.523 2.943", "H 1.576 0.371 -1.888", "H 2.649 0.360 -3.042", "H 1.584 1.356 0.704", "H 2.539 2.550 1.066", "H -0.289 0.868 -0.677", "H -1.865 -1.552 -0.302"], "saddle 1": ["O -1.140 -1.459 0.800", "Si -0.199 -1.939 -0.387", "O -0.751 -3.407 -0.949", "O -0.209 -0.857 -1.644", "O 1.362 -2.181 0.011", "B 2.600 -1.723 0.465", "O 3.244 -2.618 1.342", "O 3.438 -0.978 -0.376", "O 2.102 -0.322 1.746", "N -2.382 0.673 -1.864", "C -2.364 1.975 -1.180", "C -2.548 1.860 0.324", "N -1.419 1.179 1.011", "O 1.888 0.705 -1.970", "O -0.052 -1.219 3.145", "O 1.265 1.927 0.359", "H -1.371 0.114 0.849", "H -0.249 -3.811 -1.671", "H 1.535 1.660 -0.555", "H 4.149 -2.337 1.538", "H 2.949 -0.406 -1.004", "H 1.350 -0.625 2.319", "H 1.793 0.500 1.297", "H -1.054 -0.280 -1.708", "H -2.407 0.824 -2.875", "H -1.406 2.472 -1.400", "H -3.166 2.641 -1.544", "H -2.637 2.870 0.747", "H -3.468 1.307 0.567", "H -0.496 1.575 0.737", "H -1.501 1.301 2.026", "H 1.080 0.117 -1.966", "H 2.018 1.004 -2.882", "H 0.108 -2.089 3.538", "H -0.516 -1.397 2.261", "H -3.243 0.168 -1.638", "H 1.694 2.778 0.532"], "intermediate 1": ["O -1.018 -1.525 0.589", "Si -0.021 -1.869 -0.610", "O -0.313 -3.375 -1.271", "O -0.160 -0.737 -1.815", "O 1.549 -1.988 -0.215", "B 2.655 -1.393 0.466", "O 3.413 -2.328 1.262", "O 3.504 -0.658 -0.449", "O 2.103 -0.295 1.519", "N -2.428 0.698 -1.906", "C -2.502 1.949 -1.137", "C -2.673 1.718 0.355", "N -1.500 1.059 0.988", "O 1.937 0.984 -1.997", "O 0.124 -1.284 2.888", "O 1.161 1.926 0.385", "H -1.381 0.015 0.743", "H -1.234 -3.553 -1.509", "H 1.443 1.736 -0.554", "H 2.830 -2.946 1.724", "H 4.299 -0.318 -0.015", "H 1.381 -0.666 2.129", "H 1.753 0.551 1.112", "H -1.026 -0.197 -1.811", "H -2.452 0.914 -2.905", "H -1.580 2.526 -1.319", "H -3.348 2.582 -1.457", "H -2.822 2.687 0.850", "H -3.555 1.092 0.557", "H -0.605 1.529 0.743", "H -1.583 1.098 2.009", "H 1.159 0.371 -2.035", "H 2.617 0.438 -1.532", "H 0.328 -2.147 3.280", "H -0.381 -1.477 2.024", "H -3.257 0.125 -1.724", "H 1.587 2.759 0.638"], "saddle 2": ["O -0.995 -1.551 0.660", "Si -0.043 -1.870 -0.601", "O -0.546 -3.322 -1.235", "O -0.195 -0.699 -1.755", "O 1.526 -2.015 -0.237", "B 2.615 -1.415 0.516", "O 3.380 -2.414 1.248", "O 3.487 -0.681 -0.400", "O 2.062 -0.420 1.566", "N -2.462 0.704 -1.898", "C -2.493 1.980 -1.168", "C -2.683 1.800 0.328", "N -1.543 1.111 0.991", "O 1.936 0.998 -1.908", "O 0.159 -1.305 2.766", "O 1.119 1.929 0.475", "H -1.456 0.083 0.755", "H -0.078 -3.642 -2.020", "H 1.425 1.744 -0.456", "H 2.797 -2.974 1.779", "H 4.241 -0.293 0.065", "H 1.180 -0.854 2.211", "H 1.754 0.437 1.182", "H -1.079 -0.185 -1.781", "H -2.487 0.888 -2.903", "H -1.549 2.516 -1.362", "H -3.314 2.633 -1.513", "H -2.790 2.787 0.797", "H -3.592 1.218 0.543", "H -0.623 1.549 0.764", "H -1.647 1.156 2.011", "H 1.147 0.405 -1.961", "H 2.600 0.431 -1.442", "H 0.374 -2.162 3.163", "H -0.448 -1.496 1.778", "H -3.306 0.160 -1.694", "H 1.527 2.768 0.736"], "intermediate 2": ["O 1.317 -1.881 -2.625", "Si 1.340 -0.993 -1.253", "O 2.188 -1.829 -0.113", "O 2.058 0.420 -1.645", "O -0.144 -0.651 -0.676", "B -1.129 -1.409 0.142", "O -1.063 -0.836 1.497", "O -0.838 -2.862 0.135", "O -0.566 -3.828 -2.369", "N -0.745 2.049 -0.359", "C -0.210 2.691 0.873", "C 1.249 3.098 0.756", "N 2.148 1.952 0.569", "O 1.510 -0.704 2.287", "O -3.442 1.284 -0.114", "O -2.487 -1.221 -0.390", "H 0.688 -2.648 -2.632", "H 2.063 -1.492 0.809", "H 2.104 1.064 -0.855", "H -1.663 -1.300 2.097", "H 0.012 -3.045 0.563", "H -0.238 -4.739 -2.334", "H -0.726 -3.568 -1.421", "H -0.384 1.075 -0.504", "H -0.533 2.603 -1.197", "H -0.820 3.582 1.072", "H -0.361 1.979 1.697", "H 1.491 3.673 1.668", "H 1.372 3.784 -0.099", "H 2.043 1.285 1.340", "H 3.118 2.273 0.600", "H 0.533 -0.754 2.096", "H 1.645 -1.240 3.082", "H -1.784 1.936 -0.300", "H -4.022 1.491 -0.862", "H -2.565 -1.581 -1.285", "H -3.160 0.338 -0.253"], "saddle 3": ["O -3.223 -0.156 -0.358", "Si -1.774 -0.766 0.165", "O -2.162 -1.886 1.317", "O -1.072 -1.611 -1.069", "O -0.818 0.410 0.686", "B -1.312 2.456 0.349", "O -0.990 2.556 -1.002", "O -0.433 3.006 1.276", "O -2.671 2.404 0.683", "N 0.286 -0.044 -2.776", "C 1.746 -0.016 -2.611", "C 2.196 0.743 -1.374", "N 1.726 0.132 -0.101", "O 1.295 -2.767 0.003", "O 0.225 -2.581 2.592", "O 0.337 0.086 3.030", "H -3.338 0.770 -0.060", "H -1.398 -2.267 1.805", "H -0.162 0.265 2.173", "H -1.699 2.241 -1.579", "H 0.474 3.051 0.942", "H -2.817 2.388 1.640", "H 2.257 0.505 0.693", "H 0.056 -0.432 -3.693", "H -0.090 0.908 -2.768", "H 2.250 0.462 -3.470", "H 2.110 -1.054 -2.560", "H 1.836 1.782 -1.392", "H 3.294 0.761 -1.352", "H 1.842 -0.902 -0.092", "H 0.692 0.309 0.122", "H 1.033 -2.812 0.948", "H 0.458 -2.527 -0.452", "H 0.316 -3.148 3.372", "H 0.343 -1.646 2.906", "H -0.565 -1.019 -1.731", "H -0.246 0.398 3.738"], "the products' complex": ["O -3.075 -0.270 -0.636", "Si -1.699 -0.913 0.058", "O -2.211 -2.202 0.944", "O -0.795 -1.477 -1.195", "O -0.901 0.191 0.896", "B -1.668 3.060 -0.927", "O -1.543 4.353 -1.405", "O -0.951 2.680 0.167", "O -2.534 2.266 -1.637", "N 0.745 0.377 -2.351", "C 2.165 0.371 -1.971", "C 2.409 0.896 -0.566", "N 1.782 0.059 0.495", "O 1.422 -2.805 0.059", "O -0.032 -3.010 2.460", "O -0.077 -0.442 3.334", "H -3.821 -0.086 -0.044", "H -1.527 -2.614 1.521", "H -0.454 -0.148 2.451", "H -0.912 4.875 -0.890", "H -0.991 1.706 0.436", "H -2.696 1.368 -1.272", "H 0.728 0.186 0.580", "H 0.660 0.144 -3.342", "H 0.356 1.317 -2.251", "H 2.777 0.994 -2.648", "H 2.543 -0.661 -2.052", "H 2.020 1.918 -0.451", "H 3.491 0.917 -0.377", "H 2.175 0.289 1.413", "H 1.930 -0.960 0.340", "H 1.012 -2.991 0.931", "H 0.667 -2.511 -0.493", "H 0.018 -2.141 2.937", "H -0.033 -3.699 3.141", "H -0.205 -0.766 -1.640", "H -0.773 -0.267 3.984"]}, "run_times": ["search by a learned potential (OrbMol-v2) plus a model of solvation (37 atoms): 933 s on 32 vCPUs (Intel Xeon).", "convergence of saddles, with the descents to their ends, by B3LYP-D4 in C-PCM water, in PySCF, 4 runs (37 atoms): 1,044 to 1,567 s each on 16 vCPUs (AMD EPYC).", "relaxation of the lowest candidates by B3LYP-D4 in C-PCM water, in PySCF, 4 runs (37 atoms): 615 to 1,088 s each on 16 vCPUs (AMD EPYC, Intel Xeon).", "vibrations by B3LYP-D4 in C-PCM water, in PySCF, 7 runs (37 atoms): 1,007 to 1,985 s each on 32 vCPUs (AMD EPYC, Intel Xeon).", "search by a learned potential (OrbMol-v2) plus a model of solvation, 2 runs (13 to 24 atoms): 172 to 1,442 s each on 16 vCPUs (AMD EPYC).", "relaxation of the lowest candidates by B3LYP-D4 in C-PCM water, in PySCF, 4 runs (3 to 13 atoms): 17 to 233 s each on 4 vCPUs (AMD EPYC).", "vibrations by B3LYP-D4 in C-PCM water, in PySCF, 2 runs (13 to 24 atoms): 165 to 399 s each on 16 vCPUs (AMD EPYC).", "relaxation of the lowest candidates by B3LYP-D4 in C-PCM water, in PySCF (24 atoms): 288 s on 8 vCPUs (Intel Xeon).", "search by a learned potential (OrbMol-v2) plus a model of solvation, 3 runs (3 to 9 atoms): 10 to 208 s each on 4 vCPUs (AMD EPYC).", "vibrations by B3LYP-D4 in C-PCM water, in PySCF, 3 runs (3 to 9 atoms): 7 to 62 s each on 4 vCPUs (AMD EPYC).", "def2-TZVPD single points in PySCF, in four functionals in SMD water, and in ωB97M-V also in C-PCM and a vacuum, 7 runs (37 atoms): 1,203 to 1,719 s each on 8 vCPUs (AMD EPYC, Intel Xeon).", "def2-TZVPD single points in PySCF, in four functionals in SMD water, and in ωB97M-V also in C-PCM and a vacuum, 5 runs (3 to 24 atoms): 18 to 461 s each on 4 vCPUs (AMD EPYC, Intel Xeon)."]}